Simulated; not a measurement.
{"formula": "Au5Ge2Bi2", "space_group": "C2/m", "property": "electric field gradients and quadrupole couplings", "method": {"name": "r²SCAN", "program": "dft", "known_error": "These runs use's own PAW data, which differ from the ground state's."}, "notes": ["Spin–orbit coupling is left out, which can move the gradients at and beside Au and Bi. In our tests it moved some heavy elements' by next to nothing, and Bi's in Bi₂Se₃ by over half."], "caution": "Some of these results are doubtful; see the notes after them.", "structure": {"cell": {"a": 13.778, "b": 4.555, "c": 7.821, "beta": 119.05}, "sites": [["Au", "2a", 0, 0, 0], ["Au", "4i", 0.178, 0, 0.4178], ["Au", "4i", 0.3877, 0, 0.0532], ["Ge", "4i", 0.3994, 0, 0.7222], ["Bi", "4i", 0.1581, 0, 0.7782]], "relaxed_in": "r²SCAN", "starting_structure": "a calculated one from the Alexandria database"}, "values": {"sites": {"Au1": {"Vzz_1e21_V_per_m2": 3.3, "asymmetry": 0.8, "isotope": "197Au", "quadrupole_coupling_size_MHz": 43.6, "highest_NQR_line_MHz": 24.0}, "Au2": {"Vzz_1e21_V_per_m2": 18.2, "asymmetry": 0.89, "isotope": "197Au", "quadrupole_coupling_size_MHz": 240, "highest_NQR_line_MHz": 135}, "Au3": {"Vzz_1e21_V_per_m2": -7.44, "asymmetry": 0.68, "isotope": "197Au", "quadrupole_coupling_size_MHz": 98.4, "highest_NQR_line_MHz": 52.9}, "Ge": {"Vzz_1e21_V_per_m2": 8.55, "asymmetry": 0.48, "isotope": "73Ge", "quadrupole_coupling_size_MHz": 40.5, "highest_NQR_line_MHz": 6.63}, "Bi": {"Vzz_1e21_V_per_m2": -16.0, "asymmetry": 0.86, "Vzz_axis": "at 14° to its shortest bond (to Au)", "isotope": "209Bi", "quadrupole_coupling_size_MHz": 163, "highest_NQR_line_MHz": 25.5}}}, "ground_state": {"method": "r²SCAN", "program": "dft", "energy_above_hull_meV_per_atom": 113, "magnetic_order": "none"}, "notes_on_the_results": {"notes": ["The gradients are for atoms at rest. Vzz is the tensor's principal value of largest size. A coupling is the size of eQVzz/h, for the isotope's tabulated quadrupole moment Q (Stone, IAEA, INDC(NDS)-0833, 2021, and for Bi arXiv:2503.19488). A site's number counts its element's sites in the structure's order.", "By Löwdin's projections in the DFT code, Bi's p orbital along the axis of Vzz holds 1.07 electrons, and the two across it 1.05 each on average. These counts move charge from anions to cations, so they compare only between sites with like neighbours, and to about 0.03 electron. In our tests an imbalance of under 0.2 electron followed the gradient poorly.", "The gradient at Au1, Au2 and Au3 is less sure than the known error says. Those of linear gold(I) were 11 to 38% too small, and those of square-planar gold(III) up to 1.9 mm/s off, most of all where the measured one is near zero.", "At Au1, Au2, Au3 and Ge, a coarser mesh of k-points may change the gradient by up to a quarter, or by 0.04 × 10²¹ V/m² where it is small.", "Where the asymmetry is near 1, Vzz's sign and axis say little."]}, "run_times": {"this_property": ["r²SCAN single point with electric field gradients (9 atoms, 1,944 k-points): 89 s on 16 vCPUs (Intel Xeon).", "r²SCAN single point with electric field gradients on a coarser k-mesh as a check (9 atoms, 960 k-points): 2.0 min on 4 vCPUs (Intel Xeon).", "r²SCAN single point (9 atoms, 480 k-points): 18 s on 16 vCPUs (AMD EPYC).", "Together these used 37 vCPU-minutes."]}}